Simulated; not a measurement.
{"material": "I4/mmm WSi₂(001) on Pnma Ir₂Si(001)", "family": "joints between two conductors", "design": {"substrate": "Ir2Si", "film": "WSi2", "fit": 1}, "method": "One abrupt interface between two stoichiometric slabs in vacuum, at 0 K, with the film strained to the substrate. Indices are on the axes of each space group's standard setting. Each crystal was relaxed beforehand in r²SCAN+rVV10 in VASP. The learned potential PET-MAD ranked its faces and endings, and with D3 chose the arrangement, and but for magnetic metals and some other magnets set the film's thinning and inner displacements and each slab's far face, which DFT holds as they are. r²SCAN+rVV10 in our DFT code (PAW, 480 eV, dipole correction) relaxed up to 6 Å on each side of the interface, and the same atoms of each slab alone, for up to three pairs of endings. The values are those of the pair with the highest work of separation less the cost of its two cuts, which is the potential's less what the bare slabs gain in DFT.", "check_against_measurements": {"summary": "The works were compared with published values for 30 pairs. The 6 pairs of solid elements, whose values rest on estimated surface energies, were 0.27 J/m² off (root mean square), but the 24 of a metal on a carbide, nitride or boride, mostly measured as liquid drops and then raised by 28% (the median by which the solid metals' calculated surface energies exceed their liquids' measured surface tensions), were 1.3 J/m² too high on average, and their differences hardly beat predicting none (1.15 against 1.26 J/m²). The work functions of 41 faces, nearly all of elements, were 0.31 eV off, and 0.11 eV too low on average. Works between other compounds, and the distance, are unchecked. About a fifth of the library was added after this comparison: most of its magnets, ordered alloys and semimetals, every crystal of over 24 atoms, and those with Pr, Nd or a noble gas.", "properties": {"work of separation": {"bar": "missed, with an error in a change of 1.18 J/m², against a bar of 0.45 and 1.44 for predicting no change", "least_change_taken_as_resolved": "1.45 J/m²"}, "contact potential": {"bar": "missed, with an error in a change of 0.41 eV, against a bar of 0.30 and 0.82 for predicting no change", "least_change_taken_as_resolved": "0.45 eV"}}}, "warnings": ["Nothing tests how far the two crystals would react in time, or whether this interface could be grown. Other faces, endings or oxygen contents can give very different values."], "caution": "Some of these results are doubtful; see the notes after them.", "substrate": {"formula": "Ir2Si", "space_group": "Pnma", "lattice_lengths_A": [5.265, 3.976, 7.646], "face": "(001)", "cells_in_the_ending": 1, "outer_planes_before_relaxing": "IrSi, Ir at 1.0 Å, Ir at 1.7 Å, IrSi at 2.6 Å", "on_the_relaxed_bare_face": "each element's outermost atom lies at a depth of 0.0 Å for Ir and 0.1 Å for Si", "bare_work_function_eV": 5.11}, "film": {"formula": "WSi2", "space_group": "I4/mmm", "lattice_lengths_A": [3.204, 3.204, 7.795], "face": "(001)", "cells_in_the_ending": 1, "outer_planes_before_relaxing": "Si, W at 1.3 Å, Si at 2.6 Å", "on_the_relaxed_bare_face": "each element's outermost atom lies at a depth of 0.0 Å for Si and 1.2 Å for W", "note": "The lattice lengths are the unstrained crystal's, and the bare levels the strained film's.", "bare_work_function_eV": 4.6}, "fit": "6 cells of WSi₂(001) on 3 of Ir₂Si(001), with [100] along [1-10], in 62.8 Å² and 126 atoms; the film is strained by +4.7% and −2.6% in the plane and −0.1% along its normal", "values": {"work_of_separation_J_per_m2": 4.12, "shortest_distance_across_A": 2.3, "contact_potential_eV": -0.51}, "standard_errors": {}, "definitions": {"work_of_separation_J_per_m2": "The energy to part the interface into two relaxed slabs, with the film still strained.", "shortest_distance_across_A": "The shortest distance between an atom of the substrate and one of the film.", "contact_potential_eV": "The film's work function less the substrate's, on the bare faces that join."}, "search": ["the learned potential PET-MAD, with D3's dispersion, relaxed 32 placings, and has a work of separation of 4.18 J/m² for this one", "Ir₂Si ends, before relaxing and in one cell of its face, in IrSi, Ir at 1.0 Å, Ir at 1.7 Å, IrSi at 2.6 Å", "WSi₂ ends, before relaxing and in one cell of its face, in Si, W at 1.3 Å, Si at 2.6 Å"], "other_endings": [], "bonding": "shortest distance across 2.30 Å (Si–Ir, the film's atom first); contacts within 1.17 times their covalent radii and 0.7 Å of both atoms' shortest: Si–Ir 19.1 per nm² at 2.30–2.62 Å, Si–Si 3.2 per nm² at 2.42–2.49 Å, W–Ir 3.2 per nm² at 2.90–2.91 Å", "structure": {"cell_A": [[3.976, 5.265, 0.0], [-7.953, 5.265, 0.0], [0.0, 0.0, 40.32]], "symbols": "Ir Si Ir Ir Si Ir Ir Si Ir Ir Si Ir Ir Si Ir Ir Si Ir Ir Si Ir Ir Si Ir Ir Si Ir Ir Si Ir Ir Si Ir Ir Si Ir Ir Si Ir Ir Si Ir Ir Si Ir Ir Si Ir Ir Si Ir Ir Si Ir Ir Si Ir Ir Si Ir Ir Si Ir Ir Si Ir Ir Si Ir Ir Si Ir Si W Si Si W Si Si W Si Si W Si Si W Si Si W Si Si W Si Si W Si Si W Si Si W Si Si W Si Si W Si Si W Si Si W Si Si W Si Si W Si Si W Si Si W Si", "substrate_atoms": 72, "positions_from_the_learned_potential_A": [[-2.98, 6.91, 7.24], [-2.98, 9.32, 7.39], [-0.99, 5.34, 8.0], [-0.99, 8.05, 8.73], [-2.98, 6.83, 9.58], [-2.98, 9.66, 9.81], [-0.99, 6.11, 10.85], [-4.97, 3.7, 11.08], [-2.98, 7.76, 11.87], [-6.96, 5.14, 12.59], [-0.99, 6.35, 13.35], [-4.97, 3.48, 13.56], [-2.98, 7.05, 14.69], [-2.98, 9.45, 14.89], [-0.99, 5.39, 15.66], [-1.01, 8.03, 16.38], [-2.99, 6.86, 17.22], [-2.97, 9.65, 17.39], [-1.0, 6.14, 18.42], [-4.94, 3.75, 18.74], [-2.97, 7.82, 19.61], [-6.96, 5.2, 20.27], [-0.84, 6.73, 20.69], [-4.84, 3.72, 21.3], [1.0, 1.65, 7.24], [1.0, 4.06, 7.39], [-4.97, 5.34, 8.0], [-4.97, 8.05, 8.73], [0.99, 1.56, 9.58], [1.0, 4.4, 9.81], [-4.97, 6.11, 10.85], [-4.97, 8.96, 11.08], [1.0, 2.5, 11.87], [0.99, 5.14, 12.59], [-4.97, 6.35, 13.35], [-4.97, 8.74, 13.56], [0.99, 1.79, 14.69], [0.99, 4.18, 14.89], [-4.97, 5.39, 15.66], [-4.96, 8.03, 16.38], [1.0, 1.57, 17.17], [0.99, 4.41, 17.37], [-5.01, 6.15, 18.44], [-4.97, 8.95, 18.74], [0.98, 2.53, 19.52], [0.9, 5.16, 20.24], [-5.07, 6.53, 20.76], [-5.05, 8.78, 21.43], [1.0, 6.91, 7.24], [-2.98, 4.06, 7.39], [2.99, 5.34, 8.0], [-0.99, 2.78, 8.73], [0.99, 6.83, 9.58], [-2.98, 4.4, 9.81], [-0.99, 0.85, 10.85], [-0.99, 3.7, 11.08], [-2.98, 2.5, 11.87], [-2.98, 5.14, 12.59], [-0.99, 1.08, 13.35], [-0.99, 3.48, 13.56], [0.99, 7.05, 14.69], [-2.98, 4.18, 14.89], [2.98, 5.39, 15.66], [-1.0, 2.78, 16.39], [0.98, 6.83, 17.16], [-3.0, 4.43, 17.37], [-0.96, 0.82, 18.38], [-1.01, 3.78, 18.76], [-2.95, 2.5, 19.44], [-2.87, 5.58, 21.19], [-1.07, 1.03, 20.69], [-1.01, 3.33, 21.31], [-3.33, 3.27, 33.08], [-1.68, 8.1, 31.82], [-3.33, 3.28, 30.57], [-1.68, 8.1, 29.27], [-3.33, 3.28, 27.98], [-1.69, 8.12, 26.68], [-3.33, 3.28, 25.36], [-1.67, 8.11, 24.14], [-3.03, 3.17, 22.66], [-0.68, 1.52, 33.08], [0.97, 6.35, 31.82], [-0.68, 1.52, 30.57], [0.97, 6.35, 29.27], [-0.68, 1.52, 27.98], [0.98, 6.34, 26.69], [-0.64, 1.51, 25.42], [0.95, 6.34, 24.18], [-0.72, 1.6, 22.98], [-5.98, 5.03, 33.08], [-4.33, 9.86, 31.82], [-5.99, 5.03, 30.57], [-4.33, 9.86, 29.27], [-5.98, 5.03, 27.98], [-4.31, 9.84, 26.67], [-5.99, 5.06, 25.3], [-4.34, 9.87, 24.13], [-6.35, 5.04, 22.64], [-1.34, 5.91, 33.08], [-3.67, 5.47, 31.82], [-1.35, 5.91, 30.57], [-3.66, 5.47, 29.27], [-1.34, 5.91, 27.98], [-3.68, 5.47, 26.66], [-1.37, 5.93, 25.42], [-3.67, 5.4, 24.08], [-1.34, 5.88, 22.96], [1.31, 4.15, 33.08], [-1.02, 3.71, 31.82], [1.3, 4.15, 30.57], [-1.01, 3.71, 29.27], [1.31, 4.15, 27.98], [-1.01, 3.72, 26.71], [1.32, 4.14, 25.33], [-1.0, 3.73, 24.21], [0.97, 4.33, 22.53], [-3.99, 7.66, 33.08], [-6.32, 7.22, 31.82], [-4.0, 7.66, 30.57], [-6.32, 7.22, 29.27], [-4.0, 7.66, 27.98], [-6.29, 7.23, 26.65], [-3.98, 7.64, 25.29], [-6.29, 7.24, 24.07], [-3.59, 7.5, 22.66]], "relaxed_positions_A": [[-2.98, 6.91, 7.24], [-2.98, 9.32, 7.39], [-0.99, 5.34, 8.0], [-0.99, 8.05, 8.73], [-2.98, 6.83, 9.58], [-2.98, 9.66, 9.81], [-0.99, 6.11, 10.85], [-4.97, 3.7, 11.08], [-2.98, 7.76, 11.87], [-6.96, 5.14, 12.59], [-0.99, 6.35, 13.35], [-4.97, 3.48, 13.56], [-2.98, 7.05, 14.69], [-2.98, 9.45, 14.89], [-0.99, 5.39, 15.66], [-1.0, 8.03, 16.38], [-2.99, 6.86, 17.25], [-2.97, 9.64, 17.38], [-0.97, 6.12, 18.41], [-4.94, 3.76, 18.71], [-2.98, 7.79, 19.61], [-7.04, 5.21, 20.31], [-0.9, 6.72, 20.68], [-4.9, 3.74, 21.18], [1.0, 1.65, 7.24], [1.0, 4.06, 7.39], [-4.97, 5.34, 8.0], [-4.97, 8.05, 8.73], [0.99, 1.56, 9.58], [1.0, 4.4, 9.81], [-4.97, 6.11, 10.85], [-4.97, 8.96, 11.08], [1.0, 2.5, 11.87], [0.99, 5.14, 12.59], [-4.97, 6.35, 13.35], [-4.97, 8.74, 13.56], [0.99, 1.79, 14.69], [0.99, 4.18, 14.89], [-4.97, 5.39, 15.66], [-4.95, 8.03, 16.39], [1.0, 1.57, 17.16], [1.0, 4.39, 17.37], [-5.03, 6.15, 18.45], [-4.98, 8.95, 18.77], [0.95, 2.54, 19.54], [0.88, 5.18, 20.34], [-5.07, 6.52, 20.79], [-5.05, 8.77, 21.44], [1.0, 6.91, 7.24], [-2.98, 4.06, 7.39], [2.99, 5.34, 8.0], [-0.99, 2.78, 8.73], [0.99, 6.83, 9.58], [-2.98, 4.4, 9.81], [-0.99, 0.85, 10.85], [-0.99, 3.7, 11.08], [-2.98, 2.5, 11.87], [-2.98, 5.14, 12.59], [-0.99, 1.08, 13.35], [-0.99, 3.48, 13.56], [0.99, 7.05, 14.69], [-2.98, 4.18, 14.89], [2.98, 5.39, 15.66], [-1.02, 2.77, 16.41], [0.99, 6.8, 17.15], [-2.99, 4.44, 17.37], [-0.94, 0.8, 18.4], [-1.03, 3.79, 18.79], [-2.95, 2.49, 19.43], [-2.91, 5.6, 21.35], [-1.13, 1.12, 20.71], [-1.09, 3.4, 21.37], [-3.24, 3.34, 33.13], [-1.59, 8.17, 31.87], [-3.25, 3.34, 30.62], [-1.59, 8.17, 29.32], [-3.25, 3.34, 28.03], [-1.59, 8.18, 26.73], [-3.24, 3.33, 25.41], [-1.57, 8.19, 24.14], [-3.12, 3.37, 22.71], [-0.59, 1.59, 33.13], [1.06, 6.41, 31.87], [-0.6, 1.59, 30.62], [1.06, 6.41, 29.32], [-0.59, 1.59, 28.03], [1.07, 6.41, 26.72], [-0.56, 1.57, 25.46], [1.05, 6.42, 24.17], [-0.53, 1.66, 22.99], [-5.89, 5.09, 33.13], [-4.24, 9.92, 31.87], [-5.9, 5.1, 30.62], [-4.24, 9.92, 29.32], [-5.9, 5.1, 28.03], [-4.23, 9.91, 26.73], [-5.91, 5.12, 25.36], [-4.27, 9.92, 24.16], [-6.28, 5.07, 22.66], [-1.25, 5.97, 33.13], [-3.58, 5.53, 31.87], [-1.26, 5.97, 30.62], [-3.58, 5.53, 29.32], [-1.26, 5.97, 28.03], [-3.6, 5.53, 26.73], [-1.3, 5.99, 25.47], [-3.58, 5.5, 24.19], [-1.26, 5.93, 23.02], [1.4, 4.22, 33.13], [-0.93, 3.78, 31.87], [1.39, 4.22, 30.62], [-0.93, 3.78, 29.32], [1.39, 4.22, 28.03], [-0.93, 3.78, 26.77], [1.38, 4.21, 25.37], [-0.92, 3.79, 24.24], [0.96, 4.22, 22.56], [-3.91, 7.73, 33.13], [-6.23, 7.29, 31.87], [-3.91, 7.73, 30.62], [-6.23, 7.29, 29.32], [-3.91, 7.73, 28.03], [-6.22, 7.29, 26.71], [-3.88, 7.73, 25.38], [-6.18, 7.29, 24.1], [-3.59, 7.57, 22.75]], "largest_force_eV_per_A": 0.078}, "notes_on_the_results": {"warnings": ["The joined cell has rearranged, moving an atom of Ir in Ir₂Si by 1.2 Å, and another search could end elsewhere."]}, "run_times": ["structure search with the learned potential PET-MAD and D3 (126 atoms): 170 s on 16 vCPUs (Intel Xeon).", "r²SCAN+rVV10 relaxation of a slab in our DFT code, 3 runs (54 to 126 atoms): 62 to 581 s each on 16 vCPUs (AMD EPYC, Intel Xeon).", "r²SCAN+rVV10 single point of a slab in our DFT code, 3 runs (54 to 126 atoms): 53 to 307 s each on 16 vCPUs (AMD EPYC, Intel Xeon)."]}